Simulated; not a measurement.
{"formula": "TiO2", "space_group": "P2_1/c", "property": "Seebeck coefficient against doping and temperature", "of": {"carriers": "holes"}, "method": {"name": "Boltzmann equation at a constant relaxation time, on HSE06's bands with spin–orbit coupling, as our own script fitted them to its levels and r²SCAN's", "program": "The DFT code and BoltzTraP2 26.3.1"}, "notes": ["BoltzTraP2 interpolated the bands from 464 k-points that symmetry leaves distinct, and misses further points near the edges by about 1 meV.", "Each mass is that of one parabolic band with as many holes and the same conductivity or Seebeck coefficient.", "The values without an axis are for grains of all orientations side by side. In so low a symmetry the axes are the conductivity's principal ones, which are found anew at each doping and temperature.", "While one sign of carrier conducts, the coefficient depends on how the relaxation time changes with energy, and not on its length. The second set of values has scattering in proportion to the density of states, which in doped crystals missed measurements by more, nearly always falling short, and sometimes had the wrong sign.", "Doping only moves the Fermi level in the static crystal's bands, which is crude at 10²¹ per cm³. Phonon drag and polarons are left out, and whether the crystal can be so doped or so heated isn't calculated.", "The remaining notes are on the crystal's structure and ground state.", "The gap in r²SCAN is typically 20 to 30% too narrow, by our tests."], "caution": "Some of these results are doubtful; see the notes after them.", "values": {"net_doping_per_cm3": [1e+18, 1e+19, 1e+20, 1e+21], "seebeck_coefficient_microvolt_per_K": {"300 K": [629, 433, 253, 114], "600 K": [751, 553, 357, 174], "900 K": [800, 601, 404, 211]}, "seebeck_coefficient_with_scattering_by_density_of_states_microvolt_per_K": {"300 K": [518, 321, 140, 79], "600 K": [662, 465, 275, 133], "900 K": [738, 540, 345, 171]}, "seebeck_coefficient_by_axis_microvolt_per_K": {"best conducting": {"300 K": [581, 385, 205, 129], "600 K": [720, 522, 329, 183], "900 K": [787, 589, 393, 216]}, "second": {"300 K": [695, 498, 309, 96], "600 K": [777, 579, 380, 163], "900 K": [812, 613, 415, 209]}, "third": {"300 K": [688, 491, 298, 118], "600 K": [766, 568, 370, 175], "900 K": [800, 602, 404, 205]}}, "conductivity_over_relaxation_time_1e18_per_ohm_m_s": {"300 K": [0.019, 0.19, 1.8, 15], "600 K": [0.016, 0.16, 1.6, 15], "900 K": [0.015, 0.15, 1.5, 14]}, "conductivity_over_relaxation_time_by_axis_1e18_per_ohm_m_s": {"best conducting": {"300 K": [0.033, 0.32, 2.7, 16], "600 K": [0.019, 0.19, 1.8, 16], "900 K": [0.016, 0.16, 1.6, 16]}, "second": {"300 K": [0.013, 0.13, 1.4, 16], "600 K": [0.015, 0.15, 1.5, 15], "900 K": [0.015, 0.15, 1.6, 15]}, "third": {"300 K": [0.012, 0.12, 1.3, 14], "600 K": [0.013, 0.13, 1.3, 13], "900 K": [0.013, 0.13, 1.3, 12]}}, "fermi_level_below_the_valence_band_top_eV": {"300 K": [-0.12, -0.06, 0.01, 0.1], "600 K": [-0.31, -0.19, -0.07, 0.08], "900 K": [-0.52, -0.34, -0.16, 0.04]}, "conductivity_mass_in_electron_masses": {"300 K": [1.5, 1.5, 1.6, 1.9], "600 K": [1.8, 1.8, 1.8, 1.9], "900 K": [1.9, 1.9, 1.9, 2.0]}, "seebeck_mass_in_electron_masses": {"300 K": [2.9, 2.9, 3.2, 4.2], "600 K": [3.7, 3.7, 3.7, 3.8], "900 K": [3.6, 3.6, 3.6, 3.5]}, "highest_power_factor_over_relaxation_time_1e10_W_per_m_K2_s": {"300 K": 20, "600 K": 45, "900 K": 63}, "doping_at_that_power_factor_per_cm3": {"300 K": 8e+20, "600 K": 1e+21, "900 K": 1e+21}, "seebeck_coefficient_at_that_power_factor_microvolt_per_K": {"300 K": 128, "600 K": 174, "900 K": 211}, "gap_of_these_bands_eV": 3.84}, "structure": {"cell": {"a": 4.804, "b": 4.866, "c": 5.04, "beta": 99.87}, "sites": [["Ti", "4e", 0.223, 0.0545, 0.2855], ["O", "4e", 0.0537, 0.742, 0.5366], ["O", "4e", 0.4365, 0.1777, 0.6477]], "relaxed_in": "r²SCAN", "starting_structure": "a calculated one from the Materials Project"}, "ground_state": {"method": "r²SCAN", "program": "dft", "energy_above_hull_meV_per_atom": 41, "magnetic_order": "none"}, "notes_on_the_results": {"notes": ["The bands are r²SCAN's, corrected by a fit to HSE06's own levels at 50 k-points. Near the edges the fit misses a point that is left out of it by about 3 meV, on average.", "The bands have a gap of 3.84 eV, against a gap of 2.70 eV in r²SCAN with spin–orbit coupling.", "Within 0.3 eV of their top, the valence bands have maxima at Γ (one valley) and at Γ (one valley, 0.06 eV lower).", "The highest power factor is sought among the dopings of 10¹⁷ to 10²¹ per cm³ that give the coefficient the carriers' own sign, and leave the Fermi level within 0.5 eV of the gap. At 600 and 900 K it is still rising at one of those limits.", "The remaining notes are on the crystal's structure and ground state.", "The crystal lies 41 meV per atom above another structure of this formula, a measured one (COD 7206075) in space group I4_1/amd.", "Another structure of this formula, a measured one (COD 9001681) in space group P4_2/mnm, lies 27 meV per atom below the crystal."], "on_the_method": {"known_error": "In our only tests with gaps over 1 eV in r²SCAN, on three oxides and TiCoSb, whose gaps reach 2.2 eV, it fell short of all 14 measured coefficients, typically by a third."}}, "run_times": {"this_property": ["r²SCAN+SOC single point with band energies, 7 runs (12 atoms, 90 k-points): from 10 s (bands at 14 k-points) to 21 s (bands at 100 k-points) on 16 vCPUs (AMD EPYC), summing to 1.9 min.", "Gaussian-process model of a hybrid's correction to the bands, 3 runs: 2 s each on 4 vCPUs (AMD EPYC), summing to 6 s.", "HSE06+SOC single point with band energies, 2 runs (12 atoms, 36 k-points, light settings): 52 s (bands at 16 k-points) and 82 s (bands at 20 k-points) on 16 vCPUs (AMD EPYC).", "BoltzTraP2, band interpolation and Boltzmann transport (12 atoms, 12 bands, 464 irreducible k-points): 9 s on 4 vCPUs (AMD EPYC).", "BoltzTraP2, band interpolation and search for valleys (12 atoms, 12 bands, 464 irreducible k-points): 5 s on 4 vCPUs (AMD EPYC).", "Together these used 68 vCPU-minutes."]}}